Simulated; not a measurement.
{"formula": "EuNi2Ge2", "space_group": "I4/mmm", "property": "optical response and colour of a metal", "method": {"name": "r²SCAN", "program": "dft", "known_error": "In our tests on 21 metals, its reflectance near 633 nm missed the measured one by 4 percentage points in the median, but by 19 to 28 in copper, TiN and AuAl₂, and in an earlier test by 38 in VN."}, "notes": ["The spectrum is that of independent particles, without local fields or spin–orbit coupling. The free electrons' damping isn't calculated, but taken as 0.1 eV. The transitions between bands are smeared by 0.1 eV, and their lifetimes, which would smooth peaks and dips, are left out.", "A reflectance is a flat surface's at normal incidence, and the colour is that of its mirror reflection in daylight. They and ε are means over polarisations. The film is free-standing and has that mean ε, and the sunlight is AM1.5G. The sphere is far smaller than the wavelength, and a value for a range is a mean over photon energy. The dip is the lowest clear local minimum from 390 to 750 nm, and its place is only rough.", "These are the figures of the magnetic order that is given, and can change much with that order. The plasma energy and colour can be far off if the moments are false. r²SCAN misplaces the f levels of Eu, so the transitions from or to them are unreliable.", "The lowest plasmon is taken as the first energy at which ε₁ rises through zero with an ε₂ under 2, or under 5 if that zero is sharp. The strongest peak of energy loss can lie far higher. Over 8 eV ε₁ often grazes zero, so the plasmon can be many eV wide, and another zero could have counted. Its energy hasn't been tested against measurement.", "The remaining notes are on the crystal's structure and ground state.", "r²SCAN puts Eu's filled 4f levels too high, which narrows the gap of a compound of divalent Eu or closes it, and its volume can be 5% too small. It also binds trivalent Eu too weakly, by about 0.6 eV for each Eu atom beyond its usual error, in our test against measurement.", "r²SCAN can choose the wrong magnetic order in a metal."], "caution": "The crystal's structure or ground state is in some doubt; see the notes after the results.", "structure": {"cell": {"a": 4.1, "c": 10.023}, "sites": [["Eu", "2a", 0, 0, 0], ["Ni", "4d", 0, 0.5, 0.25], ["Ge", "4e", 0, 0, 0.3654]], "relaxed_in": "r²SCAN", "starting_structure": "a calculated one from the Materials Project"}, "values": {"unscreened_plasma_energy_of_free_electrons_eV": 4.02, "least_unscreened_plasma_energy_over_polarisations_eV": 3.55, "polarisation_of_plasmon_and_onset": "across c", "lowest_plasmon_eV": 15.07, "interband_onset_eV": null, "reflectance_percent": {"450 nm": 38, "550 nm": 37, "633 nm": 43, "650 nm": 44}, "permittivity_at_633_nm": {"ε1": -1.4, "ε2": 9.0}, "dip_in_reflectance": {"wavelength_nm": 520, "reflectance_percent": 36}, "interband_ε2": {"0.5 eV": 77, "0.75 eV": 45, "1 eV": 20, "1.25 eV": 14, "1.5 eV": 11, "2 eV": 8.7, "3 eV": 11, "5 eV": 8.1}, "plasmonic_quality_−ε1/ε2_at_633_nm": 0.15, "colour_CIELAB": {"L*": 68, "a*": 5, "b*": 0, "C*": 5}, "sunlight_absorbed_by_an_opaque_piece_percent": 43, "daylight_through_a_10_nm_film_percent": 45, "width_of_hyperbolic_range_eV": 0.0, "absorption_of_a_small_sphere_in_water_um2_per_um3": {"400 to 700 nm": 22, "700 to 1350 nm": 9.0}, "mean_interband_ε2_from_800_to_2500_nm": 30}, "ground_state": {"method": "r²SCAN", "program": "dft", "energy_above_hull_meV_per_atom": 0, "magnetic_order": "antiferromagnetic"}, "notes_on_the_results": {"notes": ["The DFT code found the electrons' ground state again for the spectrum, with its own PAW datasets, at the structure that an earlier build had relaxed. The spectrum's ε₁ includes, at each photon energy, the part from the empty bands above those that are summed, and from the atoms' cores where their datasets allow that.", "The free electrons' plasma energy is 4.02 eV (4.2 across c and 3.5 along c). The plasmon is given for light polarised across c, where the crystal conducts best. That polarisation's ε₁ first rises through zero at 2.24 eV, but with an ε₂ of 8.7 that is too damped to count as a plasmon. The lowest zero that is sharp, or has little loss, is the plasmon at 15.07 eV.", "Up to 8 eV, the mean ε₂ of the transitions between bands has local peaks of 11 at 3.0 eV and 8.5 at 5.4 eV. For light polarised across c, the ε₂ of the transitions between bands is already over 1 at 0.3 eV, the lowest energy that is looked at, so no onset is given. A clear window, in which it stays under 1 just above the plasmon, is looked for only where the plasmon lies under 5 eV.", "At 633 nm, by axis, ε is −2.1 + 11i across c and 0.13 + 5.9i along c. Depending on the polarisation, it reflects 48% across c and 33% along c, a contrast of 15 points.", "Between 0.5 and 5 eV, a small sphere of it in water absorbs with its most prominent peak at 1.80 eV, where its cross-section for each volume is 23 μm² per μm³ and ε is −2.9 + 5.5i for the polarisation that absorbs most. By 5 eV that cross-section has risen further, to 44. The sphere's plasmon needs ε₁ near −3.5 and a small ε₂.", "From 5.58 eV to 6.95 eV, ε₁ is negative for one polarisation and positive for another, and that is the widest of several such stretches. But to count as hyperbolic it has to be larger in size than ε₂ in both, and no such range is 0.05 eV wide. Within that stretch it comes nearest at 6.00 eV, where ε is 1.4 + 7.2i across c and −1.4 + 7.6i along c.", "The remaining notes are on the crystal's structure and ground state.", "Learned potentials relaxed some other structures of this formula and put them higher, and DFT didn't calculate them, so one may still be lower."]}, "run_times": {"this_property": ["r²SCAN single point with independent-particle optics (10 atoms, 576 k-points, 97 empty bands, k·p interpolation between 288 of the k-points, spin-polarised): 3.5 min on 16 vCPUs (Intel Xeon)."]}}